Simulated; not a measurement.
{"formula": "Ba6HfO8", "space_group": "Fm-3m", "property": "dielectric response", "method": {"name": "r²SCAN perturbation theory, at 0 K", "program": "dft", "known_error": "In our tests against measurements, in r²SCAN, electronic permittivities under 5, in transition metals' compounds, were typically 10% off (4 crystals), and static ones from 20 to 40 were 16% off (20, mostly measured at room temperature)."}, "notes": ["The indices and the reflectance, at normal incidence, hold well below the gap and above the vibrations, and the polarisability is by Clausius and Mossotti's relation.", "Tensors have x along a and y in the plane of a and b, and a Born tensor is that of the atom at its site's listed position, with a row for each direction of the field. An element's sites are numbered in the structure's order.", "The listed frequencies are harmonic, at Γ and transverse, with each degenerate set given once. Stability away from Γ wasn't calculated.", "The values leave out spin–orbit coupling.", "The remaining notes are on the crystal's structure and ground state.", "The gap in r²SCAN is typically 20 to 30% too narrow, by our tests."], "structure": {"cell": {"a": 10.761}, "sites": [["Ba", "24d", 0, 0.25, 0.25], ["Hf", "4a", 0, 0, 0], ["O", "8c", 0.25, 0.25, 0.25], ["O", "24e", 0.1992, 0, 0]], "relaxed_in": "r²SCAN", "starting_structure": "a calculated one from the Alexandria database"}, "values": {"static_permittivity": 23.3, "electronic_permittivity": 3.65, "ionic_permittivity": 19.6, "refractive_index": 1.91, "principal_refractive_indices": [1.911, 1.911, 1.911], "birefringence": 0.0, "reflectance_below_the_gap": 0.098, "electronic_polarisability_Å3_per_formula_unit": 34.9, "static_permittivity_tensor": [[23.3, 0, 0], [0, 23.3, 0], [0, 0, 23.3]], "electronic_permittivity_tensor": [[3.65, 0, 0], [0, 3.65, 0], [0, 0, 3.65]], "born_charges_e": [{"site": "Ba", "mean": 2.71, "tensor": [[2.83, 0, 0], [0, 2.66, 0.86], [0, 0.86, 2.66]]}, {"site": "Hf", "mean": 4.53}, {"site": "O1", "mean": -2.73}, {"site": "O2", "mean": -2.56, "tensor": [[-2.9, 0, 0], [0, -2.39, 0], [0, 0, -2.39]]}], "infrared_active_frequencies_cm-1": [88, 111, 140, 184, 254, 344], "permittivity_that_each_adds": [1.05, 0.46, 9.37, 4.95, 3.81, 0.0], "other_optical_frequencies_cm-1": [25, 78, 84, 179, 216, 231, 292, 378, 429, 555], "highest_polar_longitudinal_frequency_cm-1": 460}, "ground_state": {"method": "r²SCAN", "program": "dft", "energy_above_hull_meV_per_atom": 67, "magnetic_order": "none"}, "notes_on_the_results": {"notes": ["Of the 19.6 that the ions add to the mean permittivity, 9.37 comes from the vibration at 140 cm⁻¹ (kinetic energy 67% Ba and 26% O), 4.95 from that at 184 cm⁻¹ (82% O and 17% Ba) and 3.81 from that at 254 cm⁻¹ (59% O, 31% Hf and 10% Ba). The lowest vibration that adds 0.1 or more is at 88 cm⁻¹ (46% Ba and 45% Hf), and adds 1.05. The polar vibrations' mean frequency, weighted by what each adds and taken over inverse squares, is 151 cm⁻¹.", "The lowest optical vibration's kinetic energy is 99% Ba, and the highest one's 100% O.", "The structure's symmetry forbids piezoelectricity."]}, "run_times": {"this_property": ["r²SCAN DFPT Γ-point phonons, permittivity and Born charges with their ground state (15 atoms, 4×4×4 k-mesh, further k-points of its own for the field's response): 41 s on 16 vCPUs (AMD EPYC)."]}}